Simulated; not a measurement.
{"formula": "MgTe", "space_group": "P6_3mc", "property": "point defect", "of": {"defect": "Zn on Mg's site"}, "method": {"name": "r²SCAN+rVV10 supercell at one k-point, searched from several starting structures in PBEsol, corrected for its size, and set against HSE06's band edges", "program": "VASP 6.6.1, with our DFT code for the band edges and the permittivity, and pydefect 0.10.1 for the correction", "known_error": "This sort of defect wasn't checked systematically, but donors' levels deeper than 0.1 eV were 0.4 eV from measured ones on average, and anion vacancies' 0.6 eV; formation energies were 0.5 eV off for Schottky and Frenkel pairs, nearly all in halides, and a like calculation of neutral oxygen vacancies was 0.8 eV off."}, "notes": ["Charges from +2 to −2 were calculated, in a supercell of 48 atoms whose images lie 11.8 Å apart. There, at one mean-value k-point, away from Γ, VASP relaxed 14 defect structures with PBEsol, and then, with r²SCAN+rVV10, the best at each charge that the defect held. A relaxation stops, often at its first step in the second functional, once it is predicted to gain under 4 meV more in the first or 8 meV in the second, and that gain is counted. One that runs out of steps may have up to 50 meV left. The size correction (after Kumagai and Oba) uses a static permittivity of 7.1 to 7.5 by axis.", "The band edges are HSE06's, by our DFT code, 3.4 eV apart. Aligned by the mean electrostatic potential, HSE06's valence-band top lies 0.27 eV below r²SCAN+rVV10's, and its conduction-band bottom 0.03 eV below r²SCAN+rVV10's, whose gap is 3.14 eV with the supercell's settings. These values leave out spin–orbit coupling, which narrows the ground state's gap by 0.26 eV. Unless it is said below, a deep level stays put while those edges move, so its depth changes by that edge's shift.", "An electron that might trap itself beside it wasn't sought. Only the nearest neighbours are listed, so longer bonds may be left out.", "The remaining notes are on the crystal's structure and ground state.", "The gap in r²SCAN+rVV10 is typically 20 to 30% too narrow, by our tests.", "With spin–orbit coupling a gap in r²SCAN+rVV10 is usually too narrow, so it needn't be nearer the real one than the gap without."], "caution": "Some of these results are doubtful; see the notes after them.", "values": {"stable_charges": null, "transition_levels": null, "formation_energy_with_fermi_level_at_valence_band_top_eV": null, "formation_energy_with_fermi_level_in_mid_gap_eV": null}, "structure": {"cell": {"a": 4.559, "c": 7.426}, "sites": [["Mg", "2b", "1/3", "2/3", 0], ["Te", "2b", "1/3", "2/3", 0.3762]], "relaxed_in": "r²SCAN+rVV10", "starting_structure": "a measured one from the Crystallography Open Database"}, "ground_state": {"method": "r²SCAN+rVV10", "program": "our DFT code", "energy_above_hull_meV_per_atom": 0, "magnetic_order": "none"}, "notes_on_the_results": {"notes": ["The defect's levels aren't settled, since at a charge of +2 the whole cell rearranged. Started from the same rearrangement, the perfect supercell gains nothing that matters in PBEsol, so the rearrangement is the defect's own, and reaches too far for this cell.", "The study goes on without counting those runs of the defect, so none of the numbers below is settled. That leaves no calculated state at a charge of +2, though one there may be stable. It may lie far lower, so any formation energy below may be far too high, and any charge beyond those that were calculated is a guess. The states that are counted give no level in the gap.", "At a charge of 0, it has 4 Te at 2.66 Å, where Mg had 4 Te at 2.79 Å.", "Formation energy, not settled: 0.15 eV with the Fermi level in mid-gap (0.15 eV at the valence-band top and 0.15 eV at the conduction-band bottom), under the conditions of growth that favour the defect most, with chemical potentials, counted from the elements at 0 K, of 0.00 eV for Zn and −0.99 eV for Mg, in equilibrium with solid ZnTe from the Materials Project.", "At a charge of +2 at least one starting structure didn't settle, or rearranged the whole cell, and is left out.", "These further numbers aren't settled. A state at a charge of +2 isn't counted, since the whole cell rearranged. If it is counted, then by r²SCAN+rVV10's own states, at +2, 0, −1 and −2, the uncounted state at a charge of +2 misses being stable by 0.50 eV."]}, "run_times": {"this_property": ["Our DFT code, r²SCAN single point, 2 runs (4 atoms): 2 s (75 k-points) and 3 s (320 k-points) on 4 vCPUs (AMD EPYC).", "Our DFT code, r²SCAN single point with band energies, 3 runs (4 atoms): from 2 s (75 k-points, bands at 3 k-points) to 5 s (75 k-points, bands at 60 k-points) on 4 vCPUs (AMD EPYC), summing to 10 s.", "Our DFT code, HSE06 single point with band energies (4 atoms, 48 k-points, bands at 3 k-points): 14 s on 16 vCPUs (Intel Xeon).", "Our DFT code, r²SCAN DFPT Γ-point phonons, permittivity and Born charges with their ground state (4 atoms, 75 k-points, 600-point k-mesh for the field's response in a reduced basis): 68 s on 4 vCPUs (AMD EPYC).", "pydefect, finite-size charge corrections, 20 runs: 2 s each on 4 vCPUs, summing to 40 s.", "Its runs, timed or not, include those on the perfect crystal, and any on an element, but not those behind its hull of competing phases."]}}